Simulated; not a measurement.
{"formula": "La3CoBi", "space_group": "I4/mcm", "property": "optical response and colour of a metal", "method": {"name": "r²SCAN+rVV10", "program": "dft", "known_error": "In our tests on 21 metals, its reflectance near 633 nm missed the measured one by 4 percentage points in the median, but by 19 to 28 in copper, TiN and AuAl₂, and in an earlier test by 38 in VN."}, "notes": ["The spectrum is that of independent particles, without local fields or spin–orbit coupling. The free electrons' damping isn't calculated, but taken as 0.1 eV. The transitions between bands are smeared by 0.1 eV, and their lifetimes, which would smooth peaks and dips, are left out.", "A reflectance is a flat surface's at normal incidence, and the colour is that of its mirror reflection in daylight. They and ε are means over polarisations. The film is free-standing and has that mean ε, and the sunlight is AM1.5G. The sphere is far smaller than the wavelength, and a value for a range is a mean over photon energy. The dip is the lowest clear local minimum from 390 to 750 nm, and its place is only rough.", "r²SCAN+rVV10 misplaces the f levels of La, so the transitions from or to them are unreliable.", "The lowest plasmon is taken as the first energy at which ε₁ rises through zero with an ε₂ under 2, or under 5 if that zero is sharp. The strongest peak of energy loss can lie far higher. Over 8 eV ε₁ often grazes zero, so the plasmon can be many eV wide, and another zero could have counted. Its energy hasn't been tested against measurement.", "The remaining notes are on the crystal's structure and ground state.", "r²SCAN puts the magnetic metals Cr, Fe and Co too low in energy beside many of their compounds, so one that has been made can seem unstable, most of all where that element is among its competing phases."], "caution": "The crystal's structure or ground state is in some doubt; see the notes after the results.", "structure": {"cell": {"a": 7.534, "c": 10.483}, "sites": [["La", "4b", 0, 0.5, 0.25], ["La", "8h", 0.2315, 0.7315, 0], ["Co", "4d", 0, 0.5, 0], ["Bi", "4a", 0, 0, 0.25]], "relaxed_in": "r²SCAN+rVV10", "starting_structure": "a calculated one from the Open Quantum Materials Database"}, "values": {"unscreened_plasma_energy_of_free_electrons_eV": 2.6, "least_unscreened_plasma_energy_over_polarisations_eV": 2.53, "polarisation_of_plasmon_and_onset": "none, as they are those of the mean ε", "lowest_plasmon_eV": 9.66, "interband_onset_eV": null, "reflectance_percent": {"450 nm": 47, "550 nm": 45, "633 nm": 41, "650 nm": 41}, "permittivity_at_633_nm": {"ε1": 6.3, "ε2": 13}, "dip_in_reflectance": {"wavelength_nm": 670, "reflectance_percent": 41}, "interband_ε2": {"0.5 eV": 54, "0.75 eV": 30, "1 eV": 34, "1.25 eV": 30, "1.5 eV": 17, "2 eV": 13, "3 eV": 16, "5 eV": 8.3}, "colour_CIELAB": {"L*": 72, "a*": -2, "b*": -2, "C*": 3}, "sunlight_absorbed_by_an_opaque_piece_percent": 49, "daylight_through_a_10_nm_film_percent": 29, "width_of_hyperbolic_range_eV": 0.0, "absorption_of_a_small_sphere_in_water_um2_per_um3": {"400 to 700 nm": 12, "700 to 1350 nm": 6.8}, "mean_interband_ε2_from_800_to_2500_nm": 31}, "ground_state": {"method": "r²SCAN+rVV10", "program": "dft", "energy_above_hull_meV_per_atom": 53, "magnetic_order": "none"}, "notes_on_the_results": {"notes": ["The free electrons' plasma energy is 2.60 eV (2.5 across c and 2.7 along c). The mean ε₁ first rises through zero at 0.71 eV, but with an ε₂ of 33 that is too damped to count as a plasmon. The lowest zero that is sharp, or has little loss, is the plasmon at 9.66 eV.", "Up to 8 eV, the mean ε₂ of the transitions between bands has a local peak of 20 at 3.4 eV. It is already over 1 at 0.3 eV, the lowest energy that is looked at, so no onset is given. A clear window, in which it stays under 1 just above the plasmon, is looked for only where the plasmon lies under 5 eV.", "Between 0.5 and 5 eV, a small sphere of it in water absorbs with its most prominent peak at 1.69 eV, where its cross-section for each volume is 12 μm² per μm³ and ε is −2.1 + 14i for the polarisation that absorbs most. By 5 eV that cross-section has risen further, to 56. The sphere's plasmon needs ε₁ near −3.5 and a small ε₂.", "From 1.58 eV to 1.75 eV, ε₁ is negative for one polarisation and positive for another, and that is the widest of several such stretches. But to count as hyperbolic it has to be larger in size than ε₂ in both, and no such range is 0.05 eV wide. Within that stretch it comes nearest at 1.67 eV, where ε is 2.3 + 13i across c and −2.6 + 14i along c.", "The remaining notes are on the crystal's structure and ground state.", "Another structure of this formula, one built by analogy with a form of La₃CoSb, in space group Pnma, lies 52 meV per atom below the crystal."]}, "run_times": {"this_property": ["r²SCAN+rVV10 single point with independent-particle optics (10 atoms, 192 k-points, 48-point k-mesh for the optics, 229 bands, k·p interpolation between the k-points): 74 s on 4 vCPUs (AMD EPYC)."]}}